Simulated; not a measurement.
{"formula": "NbP", "space_group": "I4_1md", "property": "Seebeck coefficient against doping and temperature", "of": {"carriers": "electrons"}, "method": {"name": "Boltzmann equation at a constant relaxation time, on HSE06's bands with spin–orbit coupling, as our own script fitted them to its levels and r²SCAN's", "program": "The DFT code and BoltzTraP2 26.3.1", "known_error": "In our tests on five undoped semimetals at 300 K, it had the wrong sign in two, and missed the measured coefficients by 8 to 79 μV/K, while it gave another, Fe₂VAl, a false gap of about 1 eV. Our only test on a doped crystal whose bands overlap by over 0.1 eV in r²SCAN was Cu₃SbSe₄, which is really a semiconductor, and there it missed measured coefficients by up to 370 μV/K."}, "notes": ["BoltzTraP2 interpolated the bands from 686 k-points that symmetry leaves distinct, and misses further points near the edges by about 3 meV.", "Each mass is that of one parabolic band with as many electrons and the same conductivity or Seebeck coefficient. Those are of the electrons alone, and count the undoped crystal's own among them.", "The values without an axis are for grains of all orientations side by side.", "While one sign of carrier conducts, the coefficient depends on how the relaxation time changes with energy, and not on its length. The second set of values has scattering in proportion to the density of states, which in doped crystals missed measurements by more, nearly always falling short, and sometimes had the wrong sign. Among undoped semimetals it had the measured sign in CoSi, NbP, NbAs and TaAs, but on r²SCAN's bands not in Fe₂VAl.", "Doping only moves the Fermi level in the static crystal's bands, which is crude at 10²¹ per cm³. Phonon drag and polarons are left out, and whether the crystal can be so doped or so heated isn't calculated."], "caution": "Some of these results are doubtful; see the notes after them.", "structure": {"cell": {"a": 3.34, "c": 11.448}, "sites": [["Nb", "4a", 0, 0, 0], ["P", "4a", 0, 0, 0.4171]], "relaxed_in": "r²SCAN", "starting_structure": "a calculated one from the Materials Project"}, "values": {"net_doping_per_cm3": [1e+18, 1e+19, 1e+20, 1e+21], "seebeck_coefficient_microvolt_per_K": {"300 K": [-20, -27, -61, -43], "600 K": [-11, -15, -53, -78], "900 K": [-9, -11, -34, -95]}, "seebeck_coefficient_with_scattering_by_density_of_states_microvolt_per_K": {"300 K": [17, 17, 9, -1], "600 K": [16, 17, 18, 9], "900 K": [14, 14, 16, 16]}, "seebeck_coefficient_by_axis_microvolt_per_K": {"a": {"300 K": [-21, -27, -59, -42], "600 K": [-11, -15, -51, -75], "900 K": [-8, -10, -32, -91]}, "c": {"300 K": [-15, -26, -79, -50], "600 K": [-8, -14, -61, -92], "900 K": [-17, -19, -46, -117]}}, "conductivity_over_relaxation_time_1e18_per_ohm_m_s": {"300 K": [24, 24, 32, 110], "600 K": [37, 37, 39, 100], "900 K": [52, 52, 53, 95]}, "conductivity_over_relaxation_time_by_axis_1e18_per_ohm_m_s": {"a": {"300 K": [32, 33, 43, 140], "600 K": [48, 48, 52, 130], "900 K": [67, 67, 68, 120]}, "c": {"300 K": [7.7, 7.9, 11, 47], "600 K": [14, 14, 15, 45], "900 K": [21, 21, 22, 43]}}, "undoped_seebeck_coefficient_microvolt_per_K": {"300 K": -19, "600 K": -10, "900 K": -9}, "undoped_seebeck_coefficient_with_scattering_by_density_of_states_microvolt_per_K": {"300 K": 18, "600 K": 16, "900 K": 14}, "undoped_seebeck_coefficient_by_axis_microvolt_per_K": {"a": {"300 K": -20, "600 K": -11, "900 K": -8}, "c": {"300 K": -13, "600 K": -8, "900 K": -16}}, "undoped_conductivity_over_relaxation_time_1e18_per_ohm_m_s": {"300 K": 24, "600 K": 37, "900 K": 52}, "undoped_conductivity_over_relaxation_time_by_axis_1e18_per_ohm_m_s": {"a": {"300 K": 32, "600 K": 48, "900 K": 67}, "c": {"300 K": 7.7, "600 K": 14, "900 K": 21}}, "undoped_carriers_of_each_sign_per_cm3": {"300 K": 3.9e+19, "600 K": 9.3e+19, "900 K": 1.9e+20}, "fermi_level_above_the_conduction_band_bottom_eV": {"300 K": [0.04, 0.04, 0.08, 0.24], "600 K": [0.03, 0.03, 0.06, 0.22], "900 K": [0.01, 0.02, 0.04, 0.19]}, "conductivity_mass_in_electron_masses": {"300 K": [0.1, 0.11, 0.13, 0.26], "600 K": [0.16, 0.16, 0.17, 0.28], "900 K": [0.23, 0.23, 0.24, 0.32]}, "seebeck_mass_in_electron_masses": {"300 K": [0.86, 0.87, 0.94, 1.4], "600 K": [1.1, 1.1, 1.1, 1.5], "900 K": [1.3, 1.3, 1.3, 1.5]}, "highest_power_factor_over_relaxation_time_1e10_W_per_m_K2_s": {"300 K": 22, "600 K": 61, "900 K": 85}, "doping_at_that_power_factor_per_cm3": {"300 K": 6e+20, "600 K": 9e+20, "900 K": 1e+21}, "seebeck_coefficient_at_that_power_factor_microvolt_per_K": {"300 K": -53, "600 K": -81, "900 K": -95}, "overlap_of_these_bands_eV": 0.17}, "ground_state": {"method": "r²SCAN", "program": "dft", "energy_above_hull_meV_per_atom": 0, "magnetic_order": "none"}, "notes_on_the_results": {"notes": ["The bands are r²SCAN's, corrected by a fit to HSE06's own levels at 88 k-points. Near the edges the fit misses a point that is left out of it by about 11 meV, on average.", "The bands have an overlap of 0.17 eV, against an overlap of 0.18 eV in r²SCAN with spin–orbit coupling. A narrow gap or an overlap can change much with the method, and these results with it.", "Within 0.3 eV of their bottom, the conduction bands have minima at a point near k = (0.52, 0, 0) (4 valleys), at a point near k = (0.23, 0.23, 0) (4 valleys, with one spin, 0.15 eV higher) and at a point near k = (0.23, 0.22, 0.01) (4 valleys, with one spin, 0.18 eV higher). Here k is in the reciprocal axes of the conventional cell. Valleys with a barrier of under 15 meV between them count as one. Where the coupling parts the spins, a valley that is named for a point may lie beside it.", "If the real crystal has a gap, even HSE06 may leave it too narrow or closed, since the structure was relaxed without one, which can move the bonds that set it.", "The undoped crystal's own electrons and holes change the coefficient by 10 μV/K or more up to 10²⁰ per cm³ at 300 K, up to 10²⁰ at 600 K and up to 10²¹ at 900 K, and the second set's often at heavier doping and lower temperature too. Those values hang on the overlap, and on giving electrons and holes the same relaxation time.", "The undoped values hang on the overlap, and the coefficient above all on the assumption that electrons and holes have the same relaxation time. At 300, 600 and 900 K the two sets disagree even in its sign, so the bands alone don't settle it.", "The highest power factor is sought among the dopings of 10¹⁷ to 10²¹ per cm³ that give the coefficient the carriers' own sign, and leave the Fermi level within 0.5 eV of the overlap. At 900 K it is still rising at one of those limits. At 300, 600 and 900 K its coefficient is under 100 μV/K in size, so the carriers' own conduction of heat would leave a poor thermoelectric.", "The remaining notes are on the crystal's structure and ground state.", "The ground state's bands, in r²SCAN, touch or overlap only slightly, and that functional can close a real gap."]}, "run_times": {"this_property": ["r²SCAN+SOC single point with band energies, 4 runs (4 atoms, 800 k-points): from 12 s (bands at 65 k-points) to 15 s (bands at 259 k-points) on 16 vCPUs, summing to 54 s.", "r²SCAN+SOC single point with band energies, 3 runs (4 atoms, 800 k-points): from 20 s (bands at 19 k-points) to 21 s (bands at 31 k-points) on 4 vCPUs (Intel Xeon), summing to 62 s.", "Gaussian-process model of a hybrid's correction to the bands, 4 runs: 3 to 4 s each on 4 vCPUs (AMD EPYC), summing to 13 s.", "HSE06+SOC single point with band energies, 3 runs (4 atoms, 147 k-points, light settings): from 2.9 min (bands at 20 k-points) to 12 min (bands at 28 k-points) on 16 vCPUs (Intel Xeon), summing to 19 min.", "BoltzTraP2, band interpolation and Boltzmann transport (4 atoms, 8 bands, 686 irreducible k-points): 52 s on 4 vCPUs (AMD EPYC).", "BoltzTraP2, band interpolation and search for valleys (4 atoms, 8 bands, 686 irreducible k-points): 40 s on 4 vCPUs (AMD EPYC).", "Together these used 5.4 vCPU-hours."]}}